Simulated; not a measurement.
{"formula": "TlAc2PuO8", "space_group": "P2/m", "property": "effective masses", "method": {"name": "r²SCAN without spin–orbit coupling or phonons, as the bare bands' conductivity masses, averaged over each edge's carriers at 300 K", "program": "The DFT code and BoltzTraP2 26.3.1"}, "notes": ["A carrier's mass is the harmonic mean over directions.", "The distance to the next band is the least at one k-point, among the states within 0.1 eV of the edge.", "The moments are held in their order, which a real crystal may have lost at 300 K. Another order, even of nearly the same energy, can halve or double a heavy mass.", "Values are capped at 50 mₑ. A heavier mass is only rough, and the interpolation's noise can make it far too light.", "In reality an actinide's 5f bands are much changed by spin–orbit coupling and by correlation, which are left out, so the figures for any edge that is made of them are only a rough guide.", "The remaining notes are on the crystal's structure and ground state.", "A partly filled 5f shell has several states in r²SCAN, and a calculation can end in one that is up to 0.1 eV per atom above the lowest, with another gap and another ranking of the magnetic orders.", "r²SCAN puts the filled 5f levels of plutonium too high and the empty ones too low, so the real gap may be much wider than r²SCAN's, as it was by 1.5 to 2 eV in our tests of three dioxides.", "With spin–orbit coupling a gap in r²SCAN is usually too narrow, so it needn't be nearer the real one than the gap without.", "r²SCAN can choose the wrong magnetic order, or give one to a crystal that really has none."], "caution": "Some of these results are doubtful; see the notes after them.", "values": {"electron_mass_mₑ": 26, "electron_masses_by_direction_mₑ": {"at 15° from [10−1]": 15, "at 20° from the normal to the bc plane": 28, "along b": "over 50"}, "electron_density_of_states_mass_mₑ": 9.8, "effective_density_of_conduction_states_at_300_K_per_cm3": 7.7e+20, "distance_to_the_next_conduction_band_of_its_spin_eV": 0.11, "hole_mass_mₑ": 5.8, "hole_masses_by_direction_mₑ": {"at 3° from the normal to the bc plane": 3.9, "along b": 6.5, "at 3° from c": 9.1}, "hole_density_of_states_mass_mₑ": 4.4, "effective_density_of_valence_states_at_300_K_per_cm3": 2.3e+20, "distance_to_the_next_valence_band_of_its_spin_eV": 0.12}, "structure": {"cell": {"a": 4.371, "b": 8.07, "c": 5.542, "beta": 98.35}, "sites": [["Tl", "1a", 0, 0, 0], ["Ac", "2l", 0.5, 0.2583, 0.5], ["Pu", "1b", 0, 0.5, 0], ["O", "2m", 0.3643, 0, 0.2546], ["O", "2n", 0.3985, 0.5, 0.2112], ["O", "4o", 0.0735, 0.3057, 0.7733]], "relaxed_in": "r²SCAN", "starting_structure": "a calculated one from the Alexandria database"}, "ground_state": {"method": "r²SCAN", "program": "dft", "energy_above_hull_meV_per_atom": 47, "magnetic_order": "antiferromagnetic", "kind_of_order_is_decided_in_this_method": false}, "notes_on_the_results": {"notes": ["Electrons: 14.9 mₑ at 15° from [10−1], 28.3 at 20° from the normal to the bc plane and 69 along b, with a harmonic mean of 25.7. Their density-of-states mass, with all bands and valleys, is 9.82 mₑ. At the edge's own wavevector, the next band of its spin lies 0.13 eV higher. Among the states within 0.1 eV of the edge, that vertical distance falls to about 0.11 eV.", "The gap of these bands, 1.61 eV, is well under HSE06's, 2.85, so their edges may be other states than the real ones, or have other shapes.", "The magnetic cell is twice as large as the crystal's primitive cell. That folds the bands, so the next band can be the same one, brought from another wavevector.", "The remaining notes are on the crystal's structure and ground state.", "The ground state's moments on plutonium are the spins alone, without the orbital moments that spin–orbit coupling brings. The real moments on plutonium, and their order, may be quite different, or they may vanish.", "The magnetic order is undecided, since the lowest states are too close to rank with confidence.", "The gap depends on the order: in r²SCAN and on the same k-points, another state, with a net moment of 1.0 μB per formula unit, has a gap that is 0.12 eV narrower."], "on_the_method": {"known_error": "We have no test on magnets or on bands as narrow as its electrons' and holes', whose masses depend strongly on the functional, and whose real carriers often hop as small polarons."}}, "run_times": {"this_property": ["r²SCAN single point with band energies, 4 runs (24 atoms, 120 k-points, spin-polarised): from 1.9 min to 5.2 min (both of those: bands at 320 k-points) on 16 vCPUs, summing to 12 min.", "BoltzTraP2, band interpolation and Boltzmann transport (24 atoms, 22 bands, 213 irreducible k-points): 5 s on 4 vCPUs (AMD EPYC).", "Together these used 3.2 vCPU-hours."]}}